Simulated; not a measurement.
{"formula": "HfW2O8", "space_group": "P-3m1", "property": "relaxed structure and formation energy", "method": {"name": "r²SCAN+rVV10", "program": "our DFT code", "known_error": "On layered crystals in our tests, it missed measured formation enthalpies by 0.08 eV per atom and volumes by 1.9% on average. Its competing phases and elements may have used any of our builds. Put on one zero, their energies agreed within 0.13 meV per atom in nine of ten, but about one magnetic run in fifty ended in another state."}, "notes": ["A learned potential took the relaxation's first steps, and DFT finished it. No distortion of lower symmetry was looked for, except any that an order of spins or orbitals brings, so the crystal may be unstable against one.", "The values with spin–orbit coupling rest on a further run, with no atom moved. All the others leave it out. In our tests on six compounds, our DFT code and VASP differed by 0.01 eV per atom on average in the coupling's effect on the formation energy.", "The hull is built from a list of measured and predicted phases of these elements, in the same method. Most of those were relaxed by a learned potential and then loosely by DFT, which in a few left the potential's cell as it was.", "In our tests the cohesive energies of 22 transition metals missed by 0.4 eV per atom on average, and a compound carries its elements' errors in proportion.", "A label such as O1 counts that element's sites, in the structure's order.", "The formation energy is relative to hcp Hf, bcc W and O₂ molecules.", "In a wide-gap oxide of Ti, V, Nb, Ta, Mo or W, the gap in r²SCAN+rVV10 is typically 0 to 15% below the measured edge of absorption, by our tests.", "With spin–orbit coupling a gap in r²SCAN+rVV10 is usually too narrow, so it needn't be nearer the real one than the gap without."], "structure": {"cell": {"a": 5.896, "c": 5.618}, "sites": [["Hf", "1a", 0, 0, 0], ["W", "2d", "1/3", "2/3", 0.3063], ["O", "2d", "1/3", "2/3", 0.6127], ["O", "6i", 0.1665, 0.8335, 0.2066]], "relaxed_in": "r²SCAN+rVV10", "before_relaxation": {"source": "a calculated one from the Open Quantum Materials Database", "space_group": "P-3m1", "cell": {"a": 5.876, "c": 5.739}, "sites": [["Hf", "1a", 0, 0, 0], ["W", "2d", "1/3", "2/3", 0.3053], ["O", "2d", "1/3", "2/3", 0.609], ["O", "6i", 0.1652, 0.8348, 0.2046]]}}, "values": {"formation_energy_eV_per_atom": -2.673, "energy_above_hull_meV_per_atom": 77, "cohesive_energy_eV_per_atom": 6.88, "band_gap_eV": 4.25, "gap_is_direct": false, "least_direct_gap_eV": 4.29, "density_g_per_cm3": 6.62, "volume_Å3_per_atom": 15.38, "magnetic_order": "none", "formation_energy_with_spin_orbit_eV_per_atom": -2.662, "band_gap_with_spin_orbit_eV": 4.09, "least_direct_gap_with_spin_orbit_eV": 4.09, "dimensions_of_bonding": 2, "is_polar": false, "nearest_neighbours_Å": {"W–O": 1.72, "Hf–O": 2.06}, "neighbours": {"Hf": "6 O at 2.06 Å [HfO₆ octahedron]", "W": "4 O (1 at 1.72 and 3 at 1.79 Å) [WO₄ tetrahedron]", "O1": "1 W at 1.72 Å", "O2": "1 W at 1.79 Å and 1 Hf at 2.06 Å (W–O–Hf 164°)"}, "shortest_distances_of_other_pairs_Å": {"Hf–W": 3.81}, "lowest_mixture_of_other_formulas": [{"formula": "WO3", "space_group": "P-1", "share_of_atoms": 0.727, "formation_energy_eV_per_atom": -2.332, "structure_is_from": "the Materials Project"}, {"formula": "HfO2", "space_group": "P2_1/c", "share_of_atoms": 0.273, "formation_energy_eV_per_atom": -3.864, "structure_is_from": "the Materials Project"}], "energy_above_that_mixture_meV_per_atom": 77}, "notes_on_the_results": {"notes": ["Through its 6 O, Hf shares corners with 6 W. Through its 4 O, W shares corners with 3 Hf.", "The strongest bonds, judged by their lengths, form layers, and the shortest contact between those is O–O at 3.12 Å.", "Another structure of this formula, one from the Materials Project in space group P2_13, lies 4 meV per atom above the crystal, which counts as a tie, and its volume is about 13% larger.", "No moments survive from a start with parallel spins.", "The band gap is indirect, from a point near k = (0, 0.33, 0.16) to Γ. The least direct gap lies at Γ. Here k is in the reciprocal axes of the conventional cell."]}, "run_times": {"relaxation_and_ground_state": ["The learned potential PET-MAD, first guess at the structure, which DFT may not use (11 atoms): 20 s on 4 vCPUs (AMD EPYC).", "Our DFT code, r²SCAN+rVV10 single point, 2 runs (11 atoms): 4 s (48 k-points) and 9 s (4×4×4 k-mesh, spin-polarised) on 4 vCPUs (AMD EPYC).", "Our DFT code, r²SCAN+rVV10 relaxation (11 atoms, 4×4×4 k-mesh, 9 steps): 12 s on 4 vCPUs (AMD EPYC).", "Our DFT code, r²SCAN+rVV10 relaxation (11 atoms, 336 k-points, 2 steps): 7 s on 16 vCPUs (AMD EPYC).", "Our DFT code, r²SCAN+rVV10 single point with band energies, 3 runs (11 atoms, 4×4×4 k-mesh): from 5 s (bands at 27 k-points) to 9 s (bands at 52 k-points) on 4 vCPUs (AMD EPYC), summing to 21 s.", "Our DFT code, r²SCAN+rVV10+SOC single point with band energies, 2 runs (11 atoms, 48 k-points): 5 s (bands at 10 k-points) and 7 s (with a search for the band edges over many further k-points) on 16 vCPUs (AMD EPYC).", "Together these used 9.5 vCPU-minutes."]}}